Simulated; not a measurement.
{"formula": "Ag8BiSe6", "space_group": "R-3", "property": "plasma frequency and Fermi velocity", "method": {"name": "r²SCAN", "program": "The DFT code and BoltzTraP2 26.3.1", "known_error": "In our tests on 28 metals, its plasma frequencies missed the measured ones by 13% in the median and were mostly too high, most of all in the magnets Fe and FeSn, at 1.7 and 2.6 times the measured."}, "notes": ["BoltzTraP2 interpolated the bands from 904 irreducible k-points. The sums over the Fermi surface are at 300 K, without spin–orbit coupling. The plasma frequency is Drude's, unscreened. All electrons are taken to have one mean free path λ, which isn't calculated. Correlations that make electrons heavier are left out."], "values": {"plasma_frequency_eV": 1.36, "rms_fermi_velocity_1e5_m_per_s": 1.52, "resistivity_times_mean_free_path_1e-16_ohm_m2": 42.5, "lowest_plasma_frequency_eV": 1.07, "highest_plasma_frequency_eV": 1.49, "resistivity_times_mean_free_path_along_best_axis_1e-16_ohm_m2": 36.1, "resistivity_times_mean_free_path_along_worst_axis_1e-16_ohm_m2": 66.0}, "structure": {"cell": {"a": 7.416, "c": 22}, "sites": [["Ag", "6c", 0, 0, 0.4142], ["Ag", "18f", 0.038, 0.2603, 0.1422], ["Bi", "3a", 0, 0, 0], ["Se", "18f", 0.011, 0.6961, 0.7384]], "relaxed_in": "r²SCAN", "starting_structure": "a calculated one from the Alexandria database"}, "ground_state": {"method": "r²SCAN", "program": "dft", "energy_above_hull_meV_per_atom": 59, "magnetic_order": "none"}, "notes_on_the_results": {"notes": ["The plasma frequency is 1.49 eV in the ab plane and 1.07 along c, with a root mean square of 1.36. On their own k-mesh, these sums have 0.72 states per eV and atom at the Fermi level.", "The resistivity times λ is 36.1 × 10⁻¹⁶ Ω m² in the ab plane and 66.0 along c, with a harmonic mean of 42.5.", "The remaining notes are on the crystal's structure and ground state.", "The ground state's Fermi level lies about 0.1 eV below a gap of about 1.5 eV, with 1 hole between them for every 15 atoms."]}, "run_times": {"this_property": ["r²SCAN single point with band energies, 8 runs (15 atoms, 162 k-points): from 7 s (bands at 43 k-points) to 83 s (bands at 320 k-points) on 16 vCPUs, summing to 5.6 min.", "BoltzTraP2, band interpolation and Boltzmann transport, 4 runs (15 atoms, 5 bands): from 2 s (43 irreducible k-points) to 4 s (904 irreducible k-points) on 4 vCPUs (Intel Xeon), summing to 12 s.", "Together these used 91 vCPU-minutes."]}}